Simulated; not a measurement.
{"formula": "Ti3Fe2", "space_group": "P4/mmm", "property": "Mössbauer parameters", "of": {"nucleus": "57Fe"}, "method": {"name": "r²SCAN", "program": "dft", "known_error": "In our tests its isomer shifts missed 37 measured ones by 0.07 mm/s on average, and its splittings were typically a quarter off, but far more in FeSi, FeP and FeSe and where d orbitals are nearly degenerate."}, "notes": ["The parameters are for atoms at rest. Velocities are for the γ ray of 14.41 keV. The splitting has the sign of eQVzz, for the excited level's tabulated quadrupole moment Q of +160 mb (Stone, IAEA, INDC(NDS)-0833, 2021). A site's number counts its element's sites in the structure's order.", "The isomer shift is against α-iron, at room temperature, from the density at the nucleus by a straight line that is fitted to the measured shifts of 37 sites.", "The remaining notes are on the crystal's structure and ground state.", "r²SCAN puts the magnetic metals Cr, Fe and Co too low in energy beside many of their compounds, so one that has been made can seem unstable, most of all where that element is among its competing phases."], "structure": {"cell": {"a": 2.947, "c": 15.582}, "sites": [["Ti", "1a", 0, 0, 0], ["Ti", "1d", 0.5, 0.5, 0.5], ["Ti", "2g", 0, 0, 0.1885], ["Ti", "2g", 0, 0, 0.3766], ["Fe", "2h", 0.5, 0.5, 0.0941], ["Fe", "2h", 0.5, 0.5, 0.2825]], "relaxed_in": "r²SCAN", "starting_structure": "a calculated one from the Alexandria database"}, "values": {"sites": {"Fe1": {"isomer_shift_mm_per_s": -0.27, "quadrupole_splitting_mm_per_s": -0.07, "Vzz_1e21_V_per_m2": -0.4, "asymmetry": 0, "Vzz_axis": "along c"}, "Fe2": {"isomer_shift_mm_per_s": -0.28, "quadrupole_splitting_mm_per_s": -0.04, "Vzz_1e21_V_per_m2": -0.22, "asymmetry": 0, "Vzz_axis": "along c"}}, "mean_isomer_shift_mm_per_s": -0.28}, "ground_state": {"method": "r²SCAN", "program": "dft", "energy_above_hull_meV_per_atom": 26, "magnetic_order": "none"}, "notes_on_the_results": {"notes": ["By Löwdin's projections, Fe1's d orbitals hold 7.00 electrons, and dxy + dx²−y² − (dxz + dyz)/2 − dz² is −0.01, with z along the axis of Vzz; Fe2's d orbitals hold 7.00 electrons, and dxy + dx²−y² − (dxz + dyz)/2 − dz² is −0.01, with z along the axis of Vzz. These counts move charge from anions to cations, so they compare only between sites with like neighbours, and to about 0.03 electron. A positive imbalance makes Vzz more positive, but uneven p orbitals, which aren't counted, often outweigh it."]}, "run_times": {"this_property": ["r²SCAN single point with electric field gradients (10 atoms, 3,136 k-points): 32 s on 16 vCPUs (AMD EPYC).", "r²SCAN single point with electric field gradients (10 atoms, 1,350 k-points): 43 s on 4 vCPUs (AMD EPYC).", "r²SCAN single point (10 atoms, 676 k-points): 36 s on 4 vCPUs (AMD EPYC).", "Together these used 14 vCPU-minutes."]}}